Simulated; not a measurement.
{"formula": "HoRhIn5", "space_group": "P4/mmm", "property": "Bader charges", "method": {"name": "r²SCAN, with Bader's analysis of the density", "program": "our DFT code", "known_error": "In our tests on ten compounds of lanthanides with 4f in the core, our DFT code's charge on the lanthanide was 0.03 to 0.08 e higher than VASP's, and no other element's differed by more."}, "notes": ["Sites are numbered by element in the order of the structure's list, and are given only where an element's atoms differ by 0.05 e or more.", "A Bader charge is not an oxidation state: in a salt it's usually smaller, and in an alloy it also counts how the atoms share the space.", "Our own script averages the atoms' charges, and gives any maximum of the density on a bond between two like atoms of a non-metal or metalloid to those atoms.", "Electrons between the atoms, as in an electride, count as an atom's unless the density has a maximum there.", "The remaining notes are on the crystal's structure and ground state.", "Ho is calculated as trivalent, with its 4f electrons held in the core, so their moment and levels are left out. Its PAW file is pslibrary's, regenerated with an added f projector that was set by agreement with VASP."], "structure": {"cell": {"a": 4.618, "c": 7.416}, "sites": [["Ho", "1a", 0, 0, 0], ["Rh", "1b", 0, 0, 0.5], ["In", "1c", 0.5, 0.5, 0], ["In", "4i", 0, 0.5, 0.3005]], "relaxed_in": "r²SCAN", "starting_structure": "a calculated one from the Materials Project"}, "values": {"mean_charges_e": {"Ho": 1.38, "Rh": -0.99, "In": -0.08}, "charges_of_unlike_sites_e": {"In1": -0.5, "In2": 0.03}, "mean_basin_volumes_Å3": {"Ho": 17.7, "Rh": 21.3, "In": 23.8}}, "ground_state": {"method": "r²SCAN", "program": "our DFT code", "energy_above_hull_meV_per_atom": 0, "magnetic_order_without_4f_moments": "none"}, "run_times": {"this_property": ["Our DFT code, r²SCAN single point with Bader charges (7 atoms, 576 k-points): 29 s on 4 vCPUs (AMD EPYC)."]}}